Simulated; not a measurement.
{"formula": "Ca2CuAu4Ge3", "space_group": "P-4m2", "property": "electric field gradients and quadrupole couplings", "method": {"name": "r²SCAN", "program": "dft", "known_error": "These runs use's own PAW data, which differ from the ground state's."}, "notes": ["The gradients are for atoms at rest. Vzz is the tensor's principal value of largest size. A coupling is the size of eQVzz/h, for the isotope's tabulated quadrupole moment Q (Stone, IAEA, INDC(NDS)-0833, 2021). A site's number counts its element's sites in the structure's order.", "Spin–orbit coupling is left out, which can move the gradients at and beside Au. In our tests it moved some heavy elements' by next to nothing, and Bi's in Bi₂Se₃ by over half."], "caution": "Some of these results are doubtful; see the notes after them.", "structure": {"cell": {"a": 4.386, "c": 10.418}, "sites": [["Ca", "2g", 0, 0.5, 0.2488], ["Cu", "1a", 0, 0, 0], ["Au", "1c", 0.5, 0.5, 0.5], ["Au", "1d", 0, 0, 0.5], ["Au", "2g", 0, 0.5, 0.8742], ["Ge", "1b", 0.5, 0.5, 0], ["Ge", "2g", 0, 0.5, 0.6366]], "relaxed_in": "r²SCAN", "starting_structure": "a calculated one from the Alexandria database"}, "values": {"sites": {"Ca": {"Vzz_1e21_V_per_m2": 0.33, "asymmetry": 0.02, "isotope": "43Ca", "quadrupole_coupling_size_MHz": 0.329, "highest_NQR_line_MHz": 0.071}, "Cu": {"Vzz_1e21_V_per_m2": 2.66, "asymmetry": 0.0, "isotope": "63Cu", "quadrupole_coupling_size_MHz": 14.2, "highest_NQR_line_MHz": 7.09}, "Au1": {"Vzz_1e21_V_per_m2": -2.95, "asymmetry": 0.0, "Vzz_axis": "along c", "isotope": "197Au", "quadrupole_coupling_size_MHz": 39.0, "highest_NQR_line_MHz": 19.5}, "Au2": {"Vzz_1e21_V_per_m2": -1.95, "asymmetry": 0.0, "Vzz_axis": "along c", "isotope": "197Au", "quadrupole_coupling_size_MHz": 25.7, "highest_NQR_line_MHz": 12.9}, "Au3": {"Vzz_1e21_V_per_m2": 16.7, "asymmetry": 0.31, "Vzz_axis": "at right angles to c", "isotope": "197Au", "quadrupole_coupling_size_MHz": 220, "highest_NQR_line_MHz": 112}, "Ge1": {"Vzz_1e21_V_per_m2": 0.1, "asymmetry": 0.0, "isotope": "73Ge", "quadrupole_coupling_size_MHz": 0.495, "highest_NQR_line_MHz": 0.082}, "Ge2": {"Vzz_1e21_V_per_m2": -0.51, "asymmetry": 0.04, "isotope": "73Ge", "quadrupole_coupling_size_MHz": 2.43, "highest_NQR_line_MHz": 0.406}}}, "ground_state": {"method": "r²SCAN", "program": "dft", "energy_above_hull_meV_per_atom": 54, "magnetic_order": "none"}, "notes_on_the_results": {"notes": ["At Au2, a coarser mesh of k-points changes the gradient by 5%.", "By Löwdin's projections in the DFT code, Au1's d orbitals hold 9.62 electrons, and dxy + dx²−y² − (dxz + dyz)/2 − dz² is +0.02, with z along the axis of Vzz; Au2's d orbitals hold 9.62 electrons, and dxy + dx²−y² − (dxz + dyz)/2 − dz² is +0.02, with z along the axis of Vzz; Au3's d orbitals hold 9.60 electrons, and dxy + dx²−y² − (dxz + dyz)/2 − dz² is −0.06, with z along the axis of Vzz. These counts move charge from anions to cations, so they compare only between sites with like neighbours, and to about 0.03 electron. A positive imbalance makes Vzz more positive, but uneven p orbitals, which aren't counted, often outweigh it.", "The gradient at Au1, Au2 and Au3 is less sure than the known error says. Those of linear gold(I) were 11 to 38% too small, and those of square-planar gold(III) up to 1.9 mm/s off, most of all where the measured one is near zero.", "At Ca, Cu, Ge1 and Ge2, a coarser mesh of k-points may change the gradient by up to a quarter, or by 0.04 × 10²¹ V/m² where it is small."]}, "run_times": {"this_property": ["r²SCAN single point with electric field gradients (10 atoms, 1,960 k-points): 1.8 min on 4 vCPUs (Intel Xeon).", "r²SCAN single point with electric field gradients on a coarser k-mesh as a check (10 atoms, 968 k-points): 2.3 min on 4 vCPUs (Intel Xeon).", "r²SCAN single point (10 atoms, 432 k-points): 50 s on 4 vCPUs (AMD EPYC).", "Together these used 20 vCPU-minutes."]}}